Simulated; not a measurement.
{"property": "adsorption energy", "adsorbate": "EtCOOH", "adsorbate_name": "propionic acid", "adsorbate_formula": "C3H6O2", "surface": "α-cristobalite SiO₂(101) with 4.9 single silanols per nm²", "series": ["Adsorption of the carboxylic acids, RCOOH, on α-cristobalite SiO₂(101) with 4.9 single silanols per nm², changing the group R", "Adsorption of ethyl compounds, EtX, on α-cristobalite SiO₂(101) with 4.9 single silanols per nm², changing the head group X", "Adsorption of EtCOOH on hydroxylated crystalline oxides, changing the oxide", "Adsorption of EtCOOH on hydroxylated SiO₂, changing its form and face", "Adsorption of EtCOOH on the metals, nitrides and oxides that meet in selective deposition, changing the surface"], "definition": "The energy of the slab with one adsorbate, less those of the relaxed clean slab and the free adsorbate, so that a negative one means binding. It has no zero-point, thermal or spin–orbit term.", "method": "Plane-wave PAW DFT, with a dipole correction and Gaussian smearing of 0.01 eV, extrapolated to none. r²SCAN+rVV10 relaxed the slabs at a cutoff of 570 eV with the Γ point. rev-vdW-DF2, RPBE-D3, HSE06-D3 and ωB97M-V are self-consistent single points on those structures, at 510 eV (570 for ωB97M-V). D3 is the dftd3 library's, with zero damping for RPBE and Becke–Johnson damping for HSE06. The free adsorbate is in a box, at Γ, relaxed from a conformer that the learned potential OrbMol chose. The DFT code's cutoffs are the middle of a smooth edge, and its single points have its search for lower electronic states. The slab's runs have no spin, and that with the adsorbate was tested for a magnetic state.", "slab": "The slab was cut from the bulk crystal, with two sheets of tetrahedra. Its lowest layers are held at the bulk's places, and their cut bonds are capped with H. Its top was annealed with the learned potential PET-MAD-S 1.6, and r²SCAN+rVV10 then chose among several forms. Its cell has 64 O, 32 Si and 16 H, and one adsorbate on one side, which is 0.61 per nm².", "search": "The learned potential PET-MAD with D3 and another learned potential proposed poses from 240 starts and 48 further moves. DFT took a few steps in 10 trials, and went on to relax 4. The search was for the whole molecule, and didn't look for its reactions, whose products may lie much lower. Starts were put in contact, so a barrier may lie between the gas and a structure here.", "known_errors": "Against 14 measured energies of small molecules on hydroxylated silica, r²SCAN+rVV10 failed our check. It missed them by 0.51 eV on average (95% of their mean), mostly binding too strongly, and changes between like cases by 0.30 eV (326%). The other methods' errors in the energies were 83% in rev-vdW-DF2, 78% in RPBE-D3, 101% in HSE06-D3 and 93% in ωB97M-V. All but one of those cases set a powder against the best site of a small patch of glass, which has deep hollows and strained Si. They leave out additions across a Si–O bond, by a rule made after the first results. On quartz, the one crystal, r²SCAN+rVV10's error was 5%. In 76 adsorptions of molecules on silicon and, less often, its oxide and nitride, mostly weak ones, the mean differences from our values corrected to CCSD(T) were 8% (0.05 eV) for r²SCAN+rVV10, 10% for rev-vdW-DF2, 12% for ωB97M-V, 15% for RPBE-D3 and 17% for HSE06-D3. In 70 random cases, two searches that were at least as thorough as this one differed by over 0.05 eV in five (by up to 1.2 eV, or about 50%), and in a sixth only one of them found a minimum with the molecule whole. So a lower structure is missed in a few per cent or more. In 25 cases, 1.3 to 2 times the area moved the energy by 0.02 eV on average (1%), and 0.19 at most. In 27 cases on nine crystalline faces, a slab half as thick again moved it by 0.01 eV on average (1%) and 0.08 at most, but on rutile TiO₂(110) the thickness moved it by up to 0.3 eV (12%).", "adsorption_energy_eV": {"r²SCAN+rVV10": -0.99, "rev-vdW-DF2": -0.91, "RPBE-D3": -0.83, "HSE06-D3": -0.99, "ωB97M-V": -0.96}, "agreement": "The 5 functionals agree on the sign. They span 0.16 eV, or 16% of r²SCAN+rVV10's value.", "log10_of_the_desorption_rate_per_s": {"about": "Only an estimate, which takes the binding energy for the barrier. Its prefactor of 1e16 per second is assumed, and could be off by two or three powers of ten. Each 0.1 eV of error in the energy is about another, and r²SCAN+rVV10 mostly binds too strongly, so the true rate is probably higher, and may lie outside the range. A reaction may come first.", "150 °C": {"r²SCAN+rVV10": 4, "range_over_the_functionals": [4, 6]}, "300 °C": {"r²SCAN+rVV10": 7, "range_over_the_functionals": [7, 9]}}, "in_r²SCAN+rVV10": {"geometry": {"about": "A bond here is a distance within 0.4 Å of the sum of two covalent radii, or 0.3 Å with H.", "binding": "No atom of it is within bonding distance of the surface. It donates 1 hydrogen bond and accepts 2 hydrogen bonds.", "hydrogen_bonds_ang": [{"surface O–H···O": 1.7}, {"adsorbate O–H···O": 1.71}, {"surface O–H···O": 2.14}], "height_of_its_lowest_O_over_the_outermost_O_ang": 1.1, "its_most_changed_bonds_free_and_adsorbed_ang": {"C–O": [[1.356, 1.318], [1.204, 1.227]], "O–H": [[0.968, 0.99]]}, "largest_move_in_the_slab_but_for_H_ang": {"O": 0.32}, "shortest_distance_to_its_periodic_images_ang": 7.88}, "parts_of_the_energy_eV": {"straining_the_slab": 0.25, "straining_the_adsorbate": 0.1, "joining_the_two_in_those_shapes": -1.34}, "rVV10's_term_within_the_whole_eV": -0.26, "bader_charges_e": {"net_on_the_adsorbate's_atoms": 0.01, "at_its_closest_bonds_before_and_after": {"adsorbate H (which had bonds to 1 O)": [0.59, 0.65], "surface O (which had bonds to 1 H and 1 Si)": [-1.46, -1.46], "surface H (which had bonds to 1 O)": [0.62, 0.66], "adsorbate O (which had bonds to 1 C)": [-1.23, -1.27]}}, "dipole_of_the_free_adsorbate_debye": 1.65, "shift_of_the_vacuum_level_on_adsorption_eV": -0.21, "other_relaxed_structures": [{"binding": "No atom of it is within bonding distance of the surface. It accepts 2 hydrogen bonds.", "energy_from_the_same_zero_eV": -0.83}], "structure": {"about": "In Å, from the slab's nearest atom, with z along the outward normal.", "cell_ang": [[12.857, 0.0, 0.0], [-2.052, 12.692, 0.0], [0.0, 0.0, 29.0]], "adsorbate": ["C -1.83 -1.78 1.21", "C -0.69 -2.67 1.66", "C 0.66 -2.27 1.13", "O 0.97 -1.13 0.82", "O 1.50 -3.28 1.06", "H -2.77 -2.11 1.67", "H -1.67 -0.74 1.49", "H -1.97 -1.83 0.13", "H -0.60 -2.65 2.75", "H -0.86 -3.72 1.39", "H 2.33 -3.00 0.60"], "nearest_atoms_of_the_slab": ["H 0.00 0.00 0.00", "O 3.54 -2.84 -0.59", "H 2.56 0.07 0.02", "H 4.46 -2.65 -0.35", "O -0.37 0.54 -0.73", "O -2.02 -0.70 -2.48", "Si 3.28 -3.45 -2.10", "O -2.38 -5.69 -0.28", "O -0.81 -3.97 -1.63", "O 1.72 -3.78 -2.29", "O 0.34 -1.61 -2.17", "O 3.25 0.71 -0.20", "Si -0.51 -0.23 -2.15", "O -4.50 -0.86 -1.63", "H -2.01 -6.57 -0.12", "O -3.39 -4.15 -2.08", "Si -2.06 -4.99 -1.72", "Si -3.50 -0.06 -2.61", "Si 0.25 -3.17 -2.57", "O 4.08 -4.84 -2.25", "H -5.87 -3.48 -0.22"]}}, "orbital_levels_from_the_vacuum_eV": {"about": "A thin slab's edges differ from a thick crystal's, and may be those of either face. An empty level within 1.2 eV of the vacuum is left out.", "r²SCAN+rVV10": {"clean_slab_over_the_whole_zone": {"highest_filled": -8.31, "lowest_empty": -1.59}, "free_adsorbate": {"highest_filled": -6.78}, "with_the_adsorbate_on_the_mesh": {"highest_filled": -7.51, "lowest_empty": -1.36, "shares_of_those_on_the_adsorbate": [0.9, 0.1]}}, "HSE06": {"clean_slab_over_the_whole_zone": {"highest_filled": -9.17, "lowest_empty": -1.4}, "free_adsorbate": {"highest_filled": -7.75}, "with_the_adsorbate_on_the_mesh": {"highest_filled": -8.41, "shares_of_those_on_the_adsorbate": [0.9]}}}, "runs_below": "They are those on the slab with its adsorbate, and any that ran out of memory. The references' had like inputs, and are left out with their warnings. The first steps were stopped after six on purpose, which the DFT code can call a failure.", "run_times": ["relaxations with a learned potential, and not DFT (123 atoms): 45 s on one shared H100.", "search for poses with the learned potential PET-MAD-S 1.6.0 and D3 (123 atoms): 1,599 s on 16 vCPUs (AMD EPYC).", "r²SCAN+rVV10 first steps from several poses in the DFT code, 3 runs (123 atoms): 130 to 475 s each on 8 vCPUs (AMD EPYC, Intel Xeon).", "r²SCAN+rVV10 relaxation, 4 runs (123 atoms): 69 to 334 s each on 8 vCPUs (AMD EPYC, Intel Xeon).", "r²SCAN+rVV10 single point, 2 runs (123 atoms): 204 to 357 s each on 8 vCPUs (Intel Xeon).", "rev-vdW-DF2 and RPBE single points (123 atoms): 79 s on 8 vCPUs (Intel Xeon).", "HSE06 single point (123 atoms): 17 s on one H200.", "ωB97M-V single point (123 atoms): 18 s on one H200."]}